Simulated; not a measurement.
{"material": "ZrO2 with La on 6.25% of the cation sites, Ce on 3.12% of the cation sites and compensating vacancies on 1.56% of the O sites, stress-free", "wanted": "its permittivity, stiffness and piezoelectric constants", "series": ["Fluorite oxides with 2 La on cation sites, 1 Ce on cation sites and 1 anion vacancy, in a cell of 32 formula units, stress-free: the host changes", "ZrO2 with 2 X on cation sites, 1 Ce on cation sites and 1 anion vacancy, in a cell of 32 formula units, stress-free: the element X changes", "ZrO2 with 2 La on cation sites, 1 X on cation sites and 1 anion vacancy, in a cell of 32 formula units, stress-free: the element X changes", "ZrO2 with 2n La on cation sites, n Ce on cation sites and n anion vacancies, in a cell of 32 formula units, stress-free: the number n changes"], "method": "Plane-wave PAW DFT in our DFT code, at 0 K, in a neutral periodic cell of 32 formula units, Zr29La2CeO63, with a smooth cutoff centred at 570 eV (510 in HSE06). Structures were searched with the learned potential PET-MAD, and relaxed on the forces of r²SCAN+rVV10. The cations are in one fixed quasi-random arrangement. Vacancies and guest anions are on the lowest sites that a search of each stress-free phase found. The search for the tetragonal phase leans against forms in which Hf and Zr lose their eighth bond, so such a form can lie lower. The cell's edges are relaxed and its angles held, but for the monoclinic one. Values in r²SCAN, PBEsol, LDA and HSE06 are each relaxed again in that functional, on its own lattice. Gaps are between the last filled and the first empty level on four k-points that include Γ, after a search for lower electronic states. Optical permittivities and Born charges are by perturbation theory, on k-points that our DFT code refines. The ions' harmonic response, the stiffness and the Berry phases are by finite differences on the k-point (¼, ¼, ¼), and in HSE06 on those four points.", "definitions": "Permittivities are relative and at fixed strain, stiffnesses are at fixed field, and piezoelectric constants are the proper ones. All are those of one domain, with no part from moving walls, hopping defects or a change of phase. Axes 1, 2 and 3 are x, y and z, which lie along or near each cell's a, b and c. In the polar phase a is the long axis, and c points along the polarisation as counted from the fluorite structure. The tetragonal phase has a cell like the fluorite's, and its fourfold axis is that of its largest shift, which is usually a. d33f is along c, with the plane across it clamped. A mean is a third of the trace. The effective polar frequency is that at which one vibration with all the Born charges' strength would give the ions' part of the permittivity. The shifts are means along axis 3, for a field or a strain along it, and linearity is tested only there. Coordinations are Hoppe's effective ones.", "known_errors": ["Mean errors of r²SCAN+rVV10 against measurements at room temperature, with marks that were set beforehand: monoclinic and polar fluorites' static permittivity, 17% on 4 values (mark 25%); bulk yttria-stabilised zirconia's static permittivity, 21% on 4 values (mark 20%) and 44% on 1 change with doping, which misses; doped tetragonal and cubic films' static permittivity, 41% on 6 values (mark 25%), which misses; yttria-stabilised zirconia's optical permittivity, 9% on 1 value (mark 10%).", "For HfO2 and its alloys alone, the sizes were off by these amounts: static permittivity −31 to +145% (8 values).", "For ZrO2 and its alloys alone, the sizes were off by these amounts: static permittivity −11 to +27% (6 values); optical permittivity +9% (1 value).", "Laboratories differ by up to about half on these permittivities. Stiffnesses, piezoelectric constants, strained films and uncompensated vacancies weren't checked against measurements.", "Against denser k-meshes, in one or two doped cells, the semilocal permittivities, stiffnesses and e33 moved by 0.2% at most, and the shears' e by under 2%, but the one k-point splits tetragonal HfO2's two equal principal values by up to 6%.", "In 16 polar cells VASP, along our DFT code's patterns of shifts, differed on average by 2.9% in the ions' part of ε33, 3.7% in e33 and 0.6% in C33.", "In 3 doped hafnias, the standard deviation between two or three quasi-random arrangements was 0 to 2% in the monoclinic phase's mean static permittivity, 1 to 5% in the polar one's, 18 to 39% in the tetragonal one's and 7 to 43% in e33.", "In 5 doped zirconias, the standard deviation between two or three quasi-random arrangements was 0 to 1% in the monoclinic phase's mean static permittivity, 1 to 10% in the polar one's, 2 to 7% in the tetragonal one's and 3 to 32% in e33."], "doubts": ["Some of these results are doubtful; see the notes after them."], "phases": {"polar orthorhombic (Pca2₁)": {"mean_static_permittivity": {"r²SCAN+rVV10": 27.2, "r²SCAN": 28.1, "PBEsol": 28.7, "LDA": 27.2, "HSE06": 27.0}, "static_permittivity_11_22_33": {"r²SCAN+rVV10": [22.8, 28.1, 30.8], "r²SCAN": [23.3, 29.3, 31.6], "PBEsol": [24.1, 30.1, 31.9], "LDA": [22.6, 28.1, 30.9], "HSE06": [22.5, 28.1, 30.5]}, "mean_optical_permittivity": {"r²SCAN+rVV10": 5.07, "r²SCAN": 5.05, "PBEsol": 5.54, "LDA": 5.53, "HSE06": 4.66}, "e33_C_per_m2": {"r²SCAN+rVV10": -1.68, "r²SCAN": -1.46, "PBEsol": -1.5, "LDA": -1.71, "HSE06": -1.37}, "e31_C_per_m2": {"r²SCAN+rVV10": -1.24, "r²SCAN": -1.54, "PBEsol": -1.05, "LDA": -0.51, "HSE06": -1.68}, "e32_C_per_m2": {"r²SCAN+rVV10": -1.76, "r²SCAN": -1.73, "PBEsol": -1.59, "LDA": -1.56, "HSE06": -1.64}, "e15_C_per_m2": {"r²SCAN+rVV10": -0.2, "r²SCAN": -0.27, "PBEsol": -0.18, "LDA": -0.05, "HSE06": -0.31}, "e24_C_per_m2": {"r²SCAN+rVV10": 0.73, "r²SCAN": 0.71, "PBEsol": 0.78, "LDA": 0.82, "HSE06": 0.62}, "d33_pm_per_V": {"r²SCAN+rVV10": -3.3, "r²SCAN": -2.3, "PBEsol": -3.0, "LDA": -4.1, "HSE06": -1.9}, "d31_pm_per_V": {"r²SCAN+rVV10": -1.2, "r²SCAN": -2.9, "PBEsol": -0.9, "LDA": 1.6, "HSE06": -3.9}, "d32_pm_per_V": {"r²SCAN+rVV10": -3.4, "r²SCAN": -3.1, "PBEsol": -3.3, "LDA": -3.5, "HSE06": -2.6}, "d15_pm_per_V": {"r²SCAN+rVV10": -2.7, "r²SCAN": -4.1, "PBEsol": -2.7, "LDA": -0.7, "HSE06": -5.0}, "d24_pm_per_V": {"r²SCAN+rVV10": 9.2, "r²SCAN": 9.3, "PBEsol": 10.6, "LDA": 10.7, "HSE06": 7.8}, "d33f_pm_per_V": {"r²SCAN+rVV10": -4.83, "r²SCAN": -4.17, "PBEsol": -4.41, "LDA": -4.79, "HSE06": -3.76}, "C11_C22_C33_GPa": {"r²SCAN+rVV10": [336, 353, 356], "r²SCAN": [314, 353, 359], "PBEsol": [326, 346, 350], "LDA": [358, 364, 366], "HSE06": [307, 369, 373]}, "C23_C13_C12_GPa": {"r²SCAN+rVV10": [124, 111, 134], "r²SCAN": [123, 102, 123], "PBEsol": [124, 113, 133], "LDA": [133, 132, 152], "HSE06": [127, 97, 120]}, "C44_C55_C66_GPa": {"r²SCAN+rVV10": [79, 72, 104], "r²SCAN": [77, 66, 99], "PBEsol": [74, 67, 98], "LDA": [78, 74, 105], "HSE06": [80, 64, 99]}, "Hill_bulk_and_shear_moduli_GPa": {"r²SCAN+rVV10": [198, 94], "r²SCAN": [191, 91], "PBEsol": [195, 89], "LDA": [213, 94], "HSE06": [192, 93]}, "gap_eV": {"r²SCAN+rVV10": 2.35, "r²SCAN": 2.31, "PBEsol": 2.08, "LDA": 2.15, "HSE06": 4.07}, "lattice_constants_A": {"r²SCAN+rVV10": [5.302, 5.099, 5.149], "r²SCAN": [5.319, 5.112, 5.164], "PBEsol": [5.285, 5.089, 5.137], "LDA": [5.239, 5.054, 5.099], "HSE06": [5.303, 5.097, 5.148]}, "what_explains_them_in_r²SCAN+rVV10": {"volume_per_cation_site_A3": 34.81, "density_g_per_cm3": 6.07, "by_element": {"La": {"coordination": 6.7, "bond_A": 2.4, "bader_charge_e": 2.14, "mean_born_charge_e": 4.31, "shift_against_O_pm_per_MV_per_cm": 1.32, "shift_against_O_pm_per_percent_of_strain": -2.04}, "Zr": {"coordination": 6.6, "bond_A": 2.145, "bader_charge_e": 2.68, "mean_born_charge_e": 5.37, "shift_against_O_pm_per_MV_per_cm": 1.1, "shift_against_O_pm_per_percent_of_strain": -1.18}, "Ce": {"coordination": 6.9, "bond_A": 2.281, "bader_charge_e": 2.42, "mean_born_charge_e": 5.48, "shift_against_O_pm_per_MV_per_cm": 1.34, "shift_against_O_pm_per_percent_of_strain": -1.69}, "O": {"coordination": 3.3, "bond_A": 2.154, "bader_charge_e": -1.34, "mean_born_charge_e": -2.7}}, "largest_shear_stress_that_the_held_shape_leaves_GPa": 0.8, "anions'_mean_polar_shift_A": 0.261, "vacancies'_and_guest_anions'_sites": [{"what": "anion vacancy", "bonded_sites": ["La", "Zr", "Zr"], "nearest_dopant_A": 2.0}], "effective_polar_frequency_per_cm": 285, "ions'_part_of_the_permittivity_33": {"linear": 25.8, "between fields of ±1 MV/cm": 25.9}, "with_the_ions_clamped": {"e33_C_per_m2": 0.59, "C33_GPa": 408}, "ions'_part_of_e33_C_per_m2": {"linear": -2.27, "between strains of ±0.5%": -2.27}}, "second_code": {"method": "VASP 6.6.1, in r²SCAN+rVV10 at 600 eV on a shifted 2×2×2 k-mesh, from its own forces, stresses and Berry phases at our DFT code's structure, with the ions free only along our DFT code's patterns of shifts", "ions'_part_of_the_permittivity_33": {"our DFT code": 25.79, "VASP": 25.68}, "e33_C_per_m2": {"our DFT code": -1.68, "VASP": -1.69}, "C33_GPa": {"our DFT code": 356, "VASP": 356}}}, "tetragonal (P4₂/nmc)": {"mean_static_permittivity": {"r²SCAN+rVV10": 42.7, "r²SCAN": 47.2, "PBEsol": 45.1, "LDA": 38.1, "HSE06": 39.3}, "static_permittivity's_principal_values": {"r²SCAN+rVV10": [23.7, 49.4, 55.0], "r²SCAN": [23.0, 47.3, 71.3], "PBEsol": [26.1, 47.8, 61.4], "LDA": [26.5, 37.9, 49.9], "HSE06": [22.9, 41.0, 54.1]}, "mean_optical_permittivity": {"r²SCAN+rVV10": 5.12, "r²SCAN": 5.08, "PBEsol": 5.61, "LDA": 5.61, "HSE06": 4.7}, "Hill_bulk_and_shear_moduli_GPa": {"r²SCAN+rVV10": [188, 68]}, "gap_eV": {"r²SCAN+rVV10": 2.48, "r²SCAN": 2.47, "PBEsol": 2.21, "LDA": 2.28, "HSE06": 4.13}, "lattice_constants_A": {"r²SCAN+rVV10": [5.21, 5.133, 5.146], "r²SCAN": [5.24, 5.15, 5.157], "PBEsol": [5.185, 5.118, 5.134], "LDA": [5.127, 5.079, 5.096], "HSE06": [5.218, 5.135, 5.141]}, "share_of_Hf_and_Zr_with_eight_bonds_of_those_that_vacancies_allow": {"r²SCAN+rVV10": 0.87, "r²SCAN": 0.79, "PBEsol": 0.87, "LDA": 0.91, "HSE06": 0.63}, "what_explains_them_in_r²SCAN+rVV10": {"volume_per_cation_site_A3": 34.41, "density_g_per_cm3": 6.141, "by_element": {"La": {"coordination": 7.9, "bond_A": 2.428, "bader_charge_e": 2.15, "mean_born_charge_e": 4.27, "shift_against_O_pm_per_MV_per_cm": 1.56}, "Zr": {"coordination": 6.7, "bond_A": 2.155, "bader_charge_e": 2.69, "mean_born_charge_e": 5.43, "shift_against_O_pm_per_MV_per_cm": 1.97}, "Ce": {"coordination": 7.7, "bond_A": 2.319, "bader_charge_e": 2.42, "mean_born_charge_e": 5.36, "shift_against_O_pm_per_MV_per_cm": 1.41}, "O": {"coordination": 3.4, "bond_A": 2.17, "bader_charge_e": -1.35, "mean_born_charge_e": -2.72}}, "largest_shear_stress_that_the_held_shape_leaves_GPa": 0.7, "anions'_mean_tetragonal_shift_along_a_b_c_A": [0.22, 0.04, 0.09], "vacancies'_and_guest_anions'_sites": [{"what": "anion vacancy", "bonded_sites": ["Zr", "Zr", "Zr", "Zr"], "nearest_dopant_A": 4.2}], "effective_polar_frequency_per_cm": 220, "ions'_part_of_the_permittivity_33": {"linear": 45.0, "between fields of ±1 MV/cm": 47.5}}}, "monoclinic (P2₁/c)": {"mean_static_permittivity": {"r²SCAN+rVV10": 21.3, "r²SCAN": 22.0, "PBEsol": 22.3, "LDA": 20.8, "HSE06": 21.2}, "static_permittivity's_principal_values": {"r²SCAN+rVV10": [17.9, 22.5, 23.6], "r²SCAN": [18.4, 23.0, 24.4], "PBEsol": [18.7, 23.3, 24.9], "LDA": [17.5, 21.8, 23.2], "HSE06": [18.1, 21.9, 23.6]}, "mean_optical_permittivity": {"r²SCAN+rVV10": 4.95, "r²SCAN": 4.9, "PBEsol": 5.37, "LDA": 5.37, "HSE06": 4.51}, "Hill_bulk_and_shear_moduli_GPa": {"r²SCAN+rVV10": [153, 86]}, "gap_eV": {"r²SCAN+rVV10": 2.15, "r²SCAN": 2.09, "PBEsol": 1.88, "LDA": 1.95, "HSE06": 3.79}, "lattice_constants_A": {"r²SCAN+rVV10": [5.297, 5.162, 5.275], "r²SCAN": [5.344, 5.19, 5.271], "PBEsol": [5.307, 5.164, 5.253], "LDA": [5.245, 5.119, 5.223], "HSE06": [5.348, 5.19, 5.24]}, "what_explains_them_in_r²SCAN+rVV10": {"angles_deg": [90.0, 90.0, 98.0], "volume_per_cation_site_A3": 35.71, "density_g_per_cm3": 5.916, "by_element": {"La": {"coordination": 6.7, "bond_A": 2.387, "bader_charge_e": 2.14, "mean_born_charge_e": 4.31, "shift_against_O_pm_per_MV_per_cm": 0.68}, "Zr": {"coordination": 6.6, "bond_A": 2.144, "bader_charge_e": 2.68, "mean_born_charge_e": 5.3, "shift_against_O_pm_per_MV_per_cm": 0.64}, "Ce": {"coordination": 6.3, "bond_A": 2.269, "bader_charge_e": 2.39, "mean_born_charge_e": 5.5, "shift_against_O_pm_per_MV_per_cm": 0.73}, "O": {"coordination": 3.3, "bond_A": 2.153, "bader_charge_e": -1.34, "mean_born_charge_e": -2.66}}, "largest_shear_stress_that_the_held_shape_leaves_GPa": 0.8, "vacancies'_and_guest_anions'_sites": [{"what": "anion vacancy", "bonded_sites": ["Ce", "Zr", "Zr"], "nearest_dopant_A": 2.1}], "effective_polar_frequency_per_cm": 327, "ions'_part_of_the_permittivity_33": {"linear": 17.4, "between fields of ±1 MV/cm": 17.4}}}}, "changes": {"from": "ZrO2, stress-free", "the polar phase's mean static permittivity": {"r²SCAN+rVV10": 2.2, "r²SCAN": 2.3, "PBEsol": 2.3, "LDA": 2.7, "HSE06": 2.2, "methods_agree_on_the_sign": "yes"}, "the polar phase's e33, in C/m²": {"r²SCAN+rVV10": -0.02, "r²SCAN": 0.02, "PBEsol": 0.06, "LDA": 0.07, "HSE06": 0.04, "methods_agree_on_the_sign": "no"}, "the polar phase's d33 with its plane clamped, in pm/V": {"r²SCAN+rVV10": -0.4, "r²SCAN": -0.27, "PBEsol": -0.12, "LDA": -0.03, "HSE06": -0.2, "methods_agree_on_the_sign": "too close to tell"}, "the tetragonal phase's mean static permittivity": {"r²SCAN+rVV10": -6.0, "r²SCAN": -9.6, "PBEsol": -6.4, "LDA": -2.1, "HSE06": -13.0, "methods_agree_on_the_sign": "yes"}, "the monoclinic phase's mean static permittivity": {"r²SCAN+rVV10": 1.5, "r²SCAN": 1.9, "PBEsol": 1.7, "LDA": 1.3, "HSE06": 2.0, "methods_agree_on_the_sign": "yes"}}, "r²SCAN+rVV10_structure_of_the_polar_phase": {"cell_A": [[10.605, 0.0, 0.0], [0.0, 10.199, 0.0], [0.0, 0.0, 10.299]], "fractional_positions": {"La": "0.9979 0.0078 0.9992; 0.4916 0.5015 0.4906", "Zr": "0.9846 0.9899 0.5020; 0.0140 0.7575 0.7524; 0.0156 0.7524 0.2521; 0.9831 0.4837 0.0013; 0.9872 0.4953 0.5000; 0.0143 0.2633 0.7440; 0.0091 0.2645 0.2689; 0.7644 0.9918 0.7507; 0.7662 0.9869 0.2524; 0.7387 0.7612 0.0087; 0.7343 0.7643 0.5043; 0.7639 0.4886 0.2504; 0.7289 0.2566 0.9973; 0.7319 0.2483 0.4953; 0.4803 0.9895 0.0020; 0.4821 0.9876 0.5014; 0.5176 0.7630 0.7592; 0.5148 0.7589 0.2485; 0.4890 0.4952 0.0000; 0.5124 0.2550 0.7454; 0.5125 0.2522 0.2469; 0.2637 0.9877 0.7519; 0.2630 0.9861 0.2557; 0.2355 0.7504 0.9985; 0.2298 0.7586 0.5032; 0.2653 0.4943 0.7481; 0.2604 0.4890 0.2406; 0.2536 0.2621 0.9866; 0.2370 0.2566 0.4987", "Ce": "0.7573 0.5004 0.7448", "O": "0.8633 0.8583 0.8748; 0.8826 0.8546 0.6266; 0.8665 0.8546 0.3777; 0.8821 0.8470 0.1315; 0.9346 0.5940 0.8324; 0.8260 0.5951 0.5603; 0.9294 0.5861 0.3192; 0.8170 0.5866 0.0738; 0.8707 0.3463 0.8800; 0.8882 0.3571 0.6207; 0.8662 0.3535 0.3782; 0.8873 0.3515 0.1298; 0.9262 0.0954 0.7959; 0.8141 0.0835 0.5603; 0.9347 0.0873 0.3138; 0.8092 0.0976 0.0783; 0.6131 0.8996 0.8816; 0.6315 0.8994 0.6283; 0.6145 0.8862 0.3795; 0.6336 0.8936 0.1297; 0.6773 0.6654 0.8438; 0.5946 0.6595 0.6069; 0.6695 0.6454 0.3373; 0.5690 0.6595 0.0776; 0.6073 0.3865 0.8748; 0.6379 0.3725 0.6236; 0.6243 0.3759 0.3613; 0.6361 0.3913 0.1198; 0.6765 0.1550 0.8224; 0.5624 0.1522 0.5701; 0.6768 0.1455 0.3226; 0.5572 0.1565 0.0705; 0.3646 0.8576 0.8781; 0.3846 0.8574 0.6296; 0.3643 0.8498 0.3780; 0.3856 0.8562 0.1253; 0.4331 0.5947 0.8243; 0.3108 0.6020 0.5833; 0.4186 0.5926 0.2907; 0.3113 0.5785 0.0586; 0.3690 0.3611 0.8682; 0.3746 0.3449 0.6254; 0.3566 0.3487 0.3601; 0.3893 0.3553 0.1169; 0.4191 0.0981 0.8313; 0.3130 0.0870 0.5731; 0.4287 0.0857 0.3212; 0.2934 0.0882 0.0746; 0.1233 0.8807 0.8701; 0.1308 0.8955 0.6254; 0.1130 0.8897 0.3766; 0.1420 0.8740 0.1321; 0.1788 0.6530 0.8252; 0.0650 0.6598 0.5776; 0.1777 0.6490 0.3329; 0.0746 0.6373 0.0853; 0.1200 0.3914 0.8740; 0.1347 0.3940 0.6225; 0.1151 0.3938 0.3742; 0.1307 0.3493 0.1202; 0.1660 0.1462 0.8403; 0.0665 0.1609 0.5657; 0.1744 0.1512 0.3190"}}, "notes_on_the_results": {"doubts": ["In r²SCAN and HSE06 the tetragonal cell has distorted with the cell's own period, and only 63 to 79% of the Hf and Zr that could have eight bonds keep them. That can halve its permittivity."]}, "run_times": ["one phase's search with PET-MAD, and its r²SCAN+rVV10 relaxations in our DFT code, 6 runs (95 atoms): 591 to 2,582 s each on 8 vCPUs (AMD EPYC).", "r²SCAN+rVV10 relaxations and responses to fields and strains, for 3 phases, in our DFT code (95 atoms): 2,694 s on 16 vCPUs (AMD EPYC).", "the phases relaxed again in r²SCAN, in our DFT code, with steps from PET-MAD (95 atoms): 355 s on 8 vCPUs (AMD EPYC).", "r²SCAN relaxations and responses to fields and strains, for 3 phases, in our DFT code (95 atoms): 3,801 s on 16 vCPUs (AMD EPYC).", "the phases relaxed again in PBEsol, in our DFT code, with steps from PET-MAD (95 atoms): 233 s on 8 vCPUs (AMD EPYC).", "PBEsol relaxations and responses to fields and strains, for 3 phases, in our DFT code (95 atoms): 1,981 s on 16 vCPUs (AMD EPYC 9755).", "the phases relaxed again in LDA, in our DFT code, with steps from PET-MAD (95 atoms): 201 s on 8 vCPUs (AMD EPYC).", "LDA relaxations and responses to fields and strains, for 3 phases, in our DFT code (95 atoms): 2,032 s on 16 vCPUs (Intel Xeon).", "HSE06 relaxations and responses to fields and strains, for 3 phases, in our DFT code (95 atoms): 13,069 s on 16 vCPUs (AMD EPYC)."]}